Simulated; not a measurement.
{"formula": "PdVSe4", "space_group": "Cm", "property": "band gap", "method": {"name": "HSE06, without phonons or spin–orbit coupling", "program": "dft", "known_error": "In our tests on 44 magnetic insulators of 3d metals, HSE06 missed the measured gap, mostly an edge of absorption, by 0.7 eV on average, and was usually too wide."}, "notes": ["The least direct gap is taken within one spin.", "HSE06's band edges were sought on its k-mesh, at points where the ground state's bands lie at or near their edges, and where its own levels pointed to a narrower gap. So a place that symmetry doesn't fix is usually taken from those bands, and is only rough.", "HSE06 can open a false gap in a magnetic chalcogenide, pnictide or intermetallic compound of V, Cr, Fe, Co or Ni that is really a metal, or make a real gap far too wide: in one of our tests three times the measured one.", "Coordinates of k are in the reciprocal axes of the conventional cell.", "The remaining notes are on the crystal's structure and ground state.", "Without a U, r²SCAN+rVV10 can turn an insulating sulfide or selenide with moments into a metal, as r²SCAN did GaV₄S₈ in our tests, though most such metals had no gap in HSE06 either.", "r²SCAN+rVV10 can give a metal moments that are too large, or that the real one lacks, and can choose the wrong order."], "structure": {"cell": {"a": 12.286, "b": 3.566, "c": 5.946, "beta": 100.77}, "sites": [["Pd", "2a", 0, 0, 0], ["V", "2a", 0.496, 0, 0.5715], ["Se", "2a", 0.1058, 0, 0.4025], ["Se", "2a", 0.3923, 0, 0.152], ["Se", "2a", 0.6347, 0, 0.904], ["Se", "2a", 0.8618, 0, 0.62]], "relaxed_in": "r²SCAN+rVV10", "starting_structure": "a calculated one from the Alexandria database"}, "values": {"band_gap_eV": 0.06, "gap_type": "indirect", "valence_top_at": "Γ", "conduction_bottom_at": "near k = (0, 0.5, 0)", "least_direct_gap_eV": 0.69, "least_direct_gap_at": "near k = (0, 0.12, 0)"}, "ground_state": {"method": "r²SCAN+rVV10", "program": "dft", "energy_above_hull_meV_per_atom": 51, "band_gap_eV": 0.0, "magnetic_order": "ferromagnetic"}, "notes_on_the_results": {"notes": ["Both edges belong to the majority spin."]}, "run_times": {"this_property": ["HSE06 single point with band energies, 5 runs (6 atoms, 128 k-points, spin-polarised): from 66 s (bands at 8 k-points) to 87 s (bands at 14 k-points) on 16 vCPUs (AMD EPYC), summing to 6.2 min.", "PBEsol+U single point, 2 runs (6 atoms, 25 k-points, spin-polarised): 7 to 8 s each on 4 vCPUs (AMD EPYC).", "PBEsol+U search for the lowest filling of the orbitals (6 atoms, 25 k-points, spin-polarised, light settings): 34 s on 4 vCPUs (AMD EPYC).", "Together these used 1.7 vCPU-hours."]}}